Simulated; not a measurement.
{"formula": "BaMg2AuIn", "space_group": "I4mm", "property": "optical response and colour of a metal", "method": {"name": "r²SCAN", "program": "dft", "known_error": "In our tests on 21 metals, its reflectance near 633 nm missed the measured one by 4 percentage points in the median, but by 19 to 28 in copper, TiN and AuAl₂, and in an earlier test by 38 in VN."}, "notes": ["The spectrum is that of independent particles, without local fields or spin–orbit coupling. The free electrons' damping isn't calculated, but taken as 0.1 eV. The transitions between bands are smeared by 0.1 eV, and their lifetimes, which would smooth peaks and dips, are left out.", "A reflectance is a flat surface's at normal incidence, and the colour is that of its mirror reflection in daylight. They and ε are means over polarisations. The film is free-standing and has that mean ε, and the sunlight is AM1.5G. The sphere is far smaller than the wavelength, and a value for a range is a mean over photon energy. The dip is the lowest clear local minimum from 390 to 750 nm, and its place is only rough.", "r²SCAN puts the filled d bands of Au too high, so any transitions from them begin too low, in a true metal by some tenths of an eV.", "The lowest plasmon is taken as the first energy at which ε₁ rises through zero with an ε₂ under 2, or under 5 if that zero is sharp. The strongest peak of energy loss can lie far higher. Over 8 eV ε₁ often grazes zero, so the plasmon can be many eV wide, and another zero could have counted. Its energy hasn't been tested against measurement."], "values": {"unscreened_plasma_energy_of_free_electrons_eV": 4.84, "least_unscreened_plasma_energy_over_polarisations_eV": 4.61, "polarisation_of_plasmon_and_onset": "none, as they are those of the mean ε", "lowest_plasmon_eV": 9.63, "interband_onset_eV": null, "reflectance_percent": {"450 nm": 65, "550 nm": 61, "633 nm": 62, "650 nm": 61}, "permittivity_at_633_nm": {"ε1": -7.9, "ε2": 15}, "dip_in_reflectance": {"wavelength_nm": 660, "reflectance_percent": 61}, "interband_ε2": {"0.5 eV": 56, "0.75 eV": 37, "1 eV": 28, "1.25 eV": 19, "1.5 eV": 16, "2 eV": 15, "3 eV": 4.4, "5 eV": 4.1}, "plasmonic_quality_−ε1/ε2_at_633_nm": 0.51, "colour_CIELAB": {"L*": 83, "a*": 1, "b*": -2, "C*": 2}, "sunlight_absorbed_by_an_opaque_piece_percent": 33, "daylight_through_a_10_nm_film_percent": 32, "width_of_hyperbolic_range_eV": 0.0, "absorption_of_a_small_sphere_in_water_um2_per_um3": {"400 to 700 nm": 28, "700 to 1350 nm": 6.2}, "mean_interband_ε2_from_800_to_2500_nm": 29}, "structure": {"cell": {"a": 4.7, "c": 12.497}, "sites": [["Ba", "2a", 0, 0, 0], ["Mg", "4b", 0, 0.5, 0.2393], ["Au", "2a", 0, 0, 0.6173], ["In", "2a", 0, 0, 0.3872]], "relaxed_in": "r²SCAN", "starting_structure": "a calculated one from the Open Quantum Materials Database"}, "ground_state": {"method": "r²SCAN", "program": "dft", "energy_above_hull_meV_per_atom": 65, "magnetic_order": "none"}, "notes_on_the_results": {"notes": ["The free electrons' plasma energy is 4.84 eV (5.0 across c and 4.6 along c). With the transitions between bands, the lowest plasmon lies at 9.63 eV, where the mean ε₁ rises through zero and ε₂, with the free electrons' part, is 0.84.", "Up to 8 eV, the mean ε₂ of the transitions between bands has a local peak of 5.9 at 4.6 eV. It is already over 1 at 0.3 eV, the lowest energy that is looked at, so no onset is given. A clear window, in which it stays under 1 just above the plasmon, is looked for only where the plasmon lies under 5 eV.", "Between 0.5 and 5 eV, a small sphere of it in water absorbs with its most prominent peak at 3.21 eV, where its cross-section for each volume is 80 μm² per μm³ and ε is −2.7 + 3.9i for the polarisation that absorbs most. By 5 eV that cross-section has risen further, to 116. The sphere's plasmon needs ε₁ near −3.5 and a small ε₂."]}, "run_times": {"this_property": ["r²SCAN single point with independent-particle optics (5 atoms, 512 k-points, 77 bands, k·p interpolation between the k-points): 66 s on 4 vCPUs (AMD EPYC)."]}}